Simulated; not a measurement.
{"formula": "NdCr4Al8", "space_group": "I4/mmm", "property": "magnetic ground state among collinear orders", "method": {"name": "r²SCAN", "program": "our DFT code", "known_error": "On metals of V to Ni other than oxides and halides in our tests, it told rightly whether a magnet has a net moment or is an antiferromagnet in 82 of 96, made strong magnets' net moments 14% too large on average, and gave moments to 13 of 22 that have no magnetic order. Its competing phases and elements may have used one too. Put on one zero, their energies agreed within 0.13 meV per atom in nine of ten, but about one magnetic run in fifty ended in another state."}, "notes": ["The moments are spins alone, and a site's is that within a sphere whose radius is about 0.4 of its atom's shortest bond.", "Nd is calculated as trivalent, with its 4f electrons held in the core, so their moment and levels are left out. Its PAW file is pslibrary's, regenerated with an added f projector that was set by agreement with VASP.", "r²SCAN puts the magnetic metals Cr, Fe and Co too low in energy beside many of their compounds, so one that has been made can seem unstable, most of all where that element is among its competing phases.", "r²SCAN can give a metal moments that are too large, or that the real one lacks, and can choose the wrong order."], "caution": "Some of these results are doubtful; see the notes after them.", "values": {"magnetic_order_without_4f_moments": "antiferromagnetic", "kind_of_order_is_decided_in_this_method": true, "net_moment_without_4f_moments_μB_per_formula_unit": 0.0, "site_moments_without_4f_moments_μB": {"Cr": [2.97, -2.97]}, "list_of_orders": [{"order": "the ground state's order (spins opposed in all of the Cr–Cr pairs at 2.61 Å and none at 4.55 Å)", "energy_meV_per_magnetic_atom": -485}, {"order": "spins opposed in all of the Cr–Cr pairs at 2.61 Å and half at 4.55 Å", "energy_meV_per_magnetic_atom": -287}, {"order": "spins opposed in all of the Cr–Cr pairs at 2.61 Å and all at 4.55 Å", "energy_meV_per_magnetic_atom": -185}, {"order": "spins opposed in half of the Cr–Cr pairs at 2.61 Å and half at 4.55 Å", "energy_meV_per_magnetic_atom": -127}, {"order": "parallel spins", "energy_meV_per_magnetic_atom": 0}]}, "structure": {"cell": {"a": 9.092, "c": 5.212}, "sites": [["Nd", "2a", 0, 0, 0], ["Cr", "8f", 0.25, 0.25, 0.25], ["Al", "8i", 0.3505, 0, 0], ["Al", "8j", 0.2724, 0.5, 0]], "relaxed_in": "r²SCAN", "starting_structure": "a calculated one from the Materials Project"}, "ground_state": {"method": "r²SCAN", "program": "our DFT code", "energy_above_hull_meV_per_atom": 4}, "notes_on_the_results": {"notes": ["By their coarse meshes of k-points, the list's energies can be several meV off.", "Spins are opposed in all of the Cr–Cr pairs at 2.61 Å. The spins form alternating (001) layers, 2.6 Å apart.", "This is the lowest state found from 22 collinear starts. The list's distances and energies, per Cr, are from rougher runs with fewer k-points, on one structure close to the final one. With the two compared states relaxed and with the full k-points, this state lies 407 meV per Cr below parallel spins. The list leaves out further states, from +38 up."]}}